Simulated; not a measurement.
{"formula": "TaVAl2", "space_group": "I4/mmm", "property": "orbital make-up of the electronic states", "method": {"name": "r²SCAN, with Löwdin's projections of the states", "program": "our DFT code", "known_error": "In our tests on 61 crystals, our DFT code and VASP agreed within 0.05 eV on a centre and 1 point on a share nine times in ten, but another choice of orbitals often changes a share by 10 to 60% of itself, and typically moves a centre by 0.1 eV, or by 0.3 for an early metal's d and 0.7 for a metal's p."}, "notes": ["Our DFT code projects the states on free atoms' orbitals, made orthogonal by Löwdin's method, and our own script averages over energy, so counts and shares are approximate.", "A shell's centre is the mean energy of the middle 80% of its filled states, over all its element's atoms, and its marks are the means around their 10% and 90% points. Its count includes its share of the bonds, so a formally empty shell has one too.", "Energies are from the Fermi level, and states are counted down to −17 eV. A shell may have gaps between its marks, so its centre is a mean and needn't be a level. Weight in a distant band can pull a mark far out, and the centre too.", "Densities of states are of both spins, and are converged to about 5%, except beside narrow peaks and in dips. Those at the Fermi level are averaged over about 0.1 eV, so beside a steep edge they take in its tail.", "The rest of the states lies in shells that aren't named, such as most elements' outer s, or in no orbital, as between the atoms. Most metals' empty p shells aren't projected on, so their neighbours' counts and shares take in part of that weight.", "These states are calculated without spin–orbit coupling, which would split Ta 5d."], "structure": {"cell": {"a": 3.859, "c": 8.242}, "sites": [["Ta", "2a", 0, 0, 0], ["V", "2b", 0, 0, 0.5], ["Al", "4d", 0, 0.5, 0.25]], "relaxed_in": "r²SCAN", "starting_structure": "a calculated one from the Alexandria database"}, "values": {"filled_shells": {"Ta 5d": {"electrons_per_atom": 4.3, "centre_eV": -2.39, "lower_mark_eV": -5.2, "upper_mark_eV": -0.7}, "V 3d": {"electrons_per_atom": 3.9, "centre_eV": -1.74, "lower_mark_eV": -4.0, "upper_mark_eV": -0.4}, "Al 3p": {"electrons_per_atom": 2.3, "centre_eV": -3.73, "lower_mark_eV": -7.5, "upper_mark_eV": -1.3}}, "states_at_the_fermi_level_per_eV_per_atom": 0.46, "mean_states_per_eV_per_atom_in_ranges_from_the_fermi_level": {"−1.5 to 0 eV": 0.65, "−0.3 to 0 eV": 0.46, "0 to 0.3 eV": 0.53, "0 to 1.5 eV": 0.79}, "shares_at_the_fermi_level_percent": {"V 3d": 53, "Ta 5d": 26, "Al 3p": 11, "the rest": 10}, "states_at_the_fermi_level_per_eV_per_atom_of_its_element": {"Ta 5d": 0.48, "V 3d": 0.99, "Al 3p": 0.098}}, "ground_state": {"method": "r²SCAN", "program": "our DFT code", "energy_above_hull_meV_per_atom": 74, "magnetic_order": "none"}, "notes_on_the_results": {"notes": ["Within 1.5 eV of the Fermi level the density of states, per eV and atom and averaged over about 0.1 eV, is highest (1.14) at +1.05 eV. Within 1.5 eV of the Fermi level it is lowest (0.44) at −0.05 eV."]}, "run_times": {"this_property": ["Our DFT code, r²SCAN single point with density of states (4 atoms, 10×10×10 k-mesh, 19×19×19 k-mesh for the density of states): 20 s on 4 vCPUs (Intel Xeon)."]}}